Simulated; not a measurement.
{"formula": "NbVCo", "space_group": "Imma", "property": "optical response and colour of a metal", "method": {"name": "r²SCAN", "program": "dft", "known_error": "In our tests on 21 metals, its reflectance near 633 nm missed the measured one by 4 percentage points in the median, but by 19 to 28 in copper, TiN and AuAl₂, and in an earlier test by 38 in VN."}, "notes": ["The spectrum is that of independent particles, without local fields or spin–orbit coupling. The free electrons' damping isn't calculated, but taken as 0.1 eV. The transitions between bands are smeared by 0.1 eV, and their lifetimes, which would smooth peaks and dips, are left out.", "A reflectance is a flat surface's at normal incidence, and the colour is that of its mirror reflection in daylight. They and ε are means over polarisations. The film is free-standing and has that mean ε, and the sunlight is AM1.5G. The sphere is far smaller than the wavelength, and a value for a range is a mean over photon energy.", "These are the figures of the magnetic order that is given, and can change much with that order. The plasma energy and colour can be far off if the moments are false.", "The lowest plasmon is taken as the first energy at which ε₁ rises through zero with an ε₂ under 2, or under 5 if that zero is sharp. The strongest peak of energy loss can lie far higher. Over 8 eV ε₁ often grazes zero, so the plasmon can be many eV wide, and another zero could have counted. Its energy hasn't been tested against measurement.", "The remaining notes are on the crystal's structure and ground state.", "r²SCAN puts the magnetic metals Cr, Fe and Co too low in energy beside many of their compounds, so one that has been made can seem unstable, most of all where that element is among its competing phases.", "r²SCAN can give a metal moments that are too large, or that the real one lacks, and can choose the wrong order."], "structure": {"cell": {"a": 4.818, "b": 5.018, "c": 6.834}, "sites": [["Nb", "4e", 0, 0.25, 0.6229], ["V", "4c", 0.25, 0.25, 0.25], ["Co", "4a", 0, 0, 0]], "relaxed_in": "r²SCAN", "starting_structure": "a calculated one from the Alexandria database"}, "values": {"unscreened_plasma_energy_of_free_electrons_eV": 3.17, "least_unscreened_plasma_energy_over_polarisations_eV": 3.1, "polarisation_of_plasmon_and_onset": "none, as they are those of the mean ε", "lowest_plasmon_eV": 9.89, "interband_onset_eV": null, "reflectance_percent": {"450 nm": 59, "550 nm": 62, "633 nm": 61, "650 nm": 61}, "permittivity_at_633_nm": {"ε1": 2.4, "ε2": 33}, "interband_ε2": {"0.5 eV": 95, "0.75 eV": 59, "1 eV": 47, "1.25 eV": 44, "1.5 eV": 40, "2 eV": 33, "3 eV": 22, "5 eV": 13}, "colour_CIELAB": {"L*": 82, "a*": -1, "b*": 2, "C*": 2}, "sunlight_absorbed_by_an_opaque_piece_percent": 37, "daylight_through_a_10_nm_film_percent": 13, "width_of_hyperbolic_range_eV": 0.0, "absorption_of_a_small_sphere_in_water_um2_per_um3": {"400 to 700 nm": 9.5, "700 to 1350 nm": 3.3}, "mean_interband_ε2_from_800_to_2500_nm": 53}, "ground_state": {"method": "r²SCAN", "program": "dft", "energy_above_hull_meV_per_atom": 20, "magnetic_order": "antiferromagnetic"}, "notes_on_the_results": {"notes": ["The free electrons' plasma energy is 3.17 eV (3.1 along a, 3.3 along b and 3.1 along c). The mean ε₁ first rises through zero at 0.86 eV, but with an ε₂ of 53 that is too damped to count as a plasmon. The lowest zero that is sharp, or has little loss, is the plasmon at 9.89 eV.", "The mean ε₂ of the transitions between bands is already over 1 at 0.3 eV, the lowest energy that is looked at, so no onset is given. A clear window, in which it stays under 1 just above the plasmon, is looked for only where the plasmon lies under 5 eV.", "At 633 nm, by axis, ε is 0.48 + 32i along a, −0.33 + 32i along b and 7.0 + 36i along c.", "The absorption of a small sphere of it in water has no strong, clear peak between 0.5 and 5 eV, but rises to 39 μm² per μm³ by 5 eV. The sphere's plasmon needs ε₁ near −3.5 and a small ε₂.", "From 1.59 eV to 1.99 eV, ε₁ is negative for one polarisation and positive for another, and that is the widest of several such stretches. But to count as hyperbolic it has to be larger in size than ε₂ in both, and no such range is 0.05 eV wide. Within that stretch it comes nearest at 1.80 eV, where ε is −0.63 + 36i along a, −2.2 + 35i along b and 9.7 + 37i along c."]}, "run_times": {"this_property": ["r²SCAN single point with independent-particle optics (6 atoms, 10×10×10 k-mesh, 102 bands, k·p interpolation between the k-points, spin-polarised): 81 s on 16 vCPUs (AMD EPYC)."]}}